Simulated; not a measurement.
{"formula": "Sr2HfNbO6", "space_group": "P4/mmm", "property": "altermagnetism and spin splitting", "method": {"name": "r²SCAN", "program": "dft", "known_error": "Its classing of a given order agreed with a second analysis for all 137 antiferromagnets in our tests, so it is as sure as the calculated order and structure."}, "notes": ["These values belong to the calculated collinear order, which may well not be the real one, and another order would have others.", "The values leave out spin–orbit coupling.", "The remaining notes are on the crystal's structure and ground state.", "Without a U, r²SCAN can turn an insulating oxide or halide with moments into a metal.", "r²SCAN can give a metal moments that are too large, or that the real one lacks, and can choose the wrong order."], "values": {"is_altermagnet": false, "largest_spin_moment_within_a_sphere_μB": 0.3}, "structure": {"cell": {"a": 4.076, "c": 8.181}, "sites": [["Sr", "2g", 0, 0, 0.2525], ["Hf", "1c", 0.5, 0.5, 0], ["Nb", "1d", 0.5, 0.5, 0.5], ["O", "2e", 0, 0.5, 0.5], ["O", "2f", 0, 0.5, 0], ["O", "2h", 0.5, 0.5, 0.2526]], "relaxed_in": "r²SCAN", "starting_structure": "a calculated one from the Alexandria database"}, "ground_state": {"method": "r²SCAN", "program": "dft", "energy_above_hull_meV_per_atom": 42, "magnetic_order": "antiferromagnetic"}, "notes_on_the_results": {"notes": ["In the calculated order, spins are parallel out to 8.15 Å, and opposed in all of the Nb–Nb pairs at 8.18 Å and in none at 9.11 Å. The real crystal's pattern can be another.", "It isn't an altermagnet, since a translation takes one spin's atoms to the other's, which makes the two spins' bands the same at every k-point. None of the orders that were searched is one."]}}